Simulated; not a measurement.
{"material": "amorphous SiO₂/largely crystalline HfO₂ with an oxide layer of 50% Ba and 50% Tl", "family": "dipole layers between amorphous silica and largely crystalline hafnia", "design": {"dopant": "Tl", "codopant": "Ba", "share": 50}, "added_cations_1e14_per_cm2": {"Ba": 3.63, "Tl": 3.63}, "method": "Learned potentials made this structure. NEP89 quenched the two films, and PET-MAD relaxed them, and then, with every mass set to 25 u, melted the middle of the stack at 5000 K, held it at 3200 K for 4.5 ps, cooled it to 1400 K in 9 ps and then to 100 K, and relaxed it. r²SCAN at 500 eV (PAW, Γ point, dipole correction) then relaxed it for up to 12 steps, towards 0.12 eV/Å. Atoms tagged 0 stayed where the potentials put them, and those tagged 2 moved as one body. The undoped stacks' and crystalline oxides' values were calculated beforehand in the DFT code, with the same PAW files. A threshold shift is the vacuum step of a blank, which is the same stack with a layer of HfO₂, less this stack's.", "check_against_measurements": "This method missed its check: for six elements, differences between mean shifts were 0.32 V off, where 0.25 was allowed and predicting no change gives 0.44. That supports a large change's direction, and not its size. The other quantities are unchecked. No measured shift was compared for Ba. No measured shift was compared for Tl.", "limits": "There is no silicon channel, gate metal or fixed charge, and the layer was put at the interface by hand. The potentials have no explicit long-range electrostatics. PET-MAD's energies favour large dipoles more than r²SCAN's do, so it probably exaggerates differences between layers. The slab's free faces can set its gap. The melt's height is fixed by an assumed volume for each oxide, which the added thickness mostly repeats.", "note": "This is one small glass. Its step scatters from glass to glass by 0.6 to 1.2 V, depending on the layer, so only the mean of many is a prediction. A state's shares are as the DFT code divides it among the atoms, and another division would give other shares.", "zero_of_the_shifts": "The blank only adds HfO₂ to HfO₂, which should shift nothing, yet its vacuum step lies 0.26 ± 0.05 V from that of the stack with no layer, for an unknown cause. So the zero of these shifts is unsure by about that much, and those from the blank were mostly more negative than the measured ones.", "threshold_shift_of_all_cells_V": {"mean": -1.198, "standard_error": 0.087, "cells": 123, "mean_from_the_stack_with_no_layer": -0.944}, "r2SCAN": {"vacuum_step_hafnia_less_silica_eV": -1.225, "slab_gap_eV": 3.197, "highest_filled_state_shares": {"O": 0.57, "Si": 0.03, "Hf": 0.0, "Tl": 0.36, "Ba": 0.03}, "lowest_empty_state_shares": {"O": 0.39, "Si": 0.01, "Hf": 0.1, "Tl": 0.44, "Ba": 0.07}, "threshold_shift_V": -0.3, "largest_force_left_eV_per_angstrom": 0.109, "dopants": {"Ba": {"effective_coordination_number": 6.39, "oxygen_bond_angstrom": 2.775, "share_of_its_oxygens_on_Si": 0.42, "share_of_its_oxygens_on_Hf": 0.69}, "Tl": {"effective_coordination_number": 2.65, "oxygen_bond_angstrom": 2.512, "share_of_its_oxygens_on_Si": 0.67, "share_of_its_oxygens_on_Hf": 0.44}}, "Si_O_Si_bridges": 44, "oxygens_on_one_Si": 8, "O_O_bonds": 0}, "structure_from_the_learned_potentials": {"cell_angstrom": [10.5, 10.5, 29.0], "elements": "O Si Si O O O Si O O O O Si O Si Si O Si Si O O O Si Si O O O O O O O O O Si O O O Si Si O O O Si O O O O Si O Si O Si O O O O Si O O Si Si O O Si Si O O Si O Si O O O Hf O O Hf O O Hf O O O Hf Hf Hf O O Hf O O Hf O O Hf O O O Hf O O O O O O Hf Hf O O O O O O O O O O O Hf Hf O O O O O O Hf Hf O O Hf O O Hf Hf Hf O O O O Hf O Hf Hf Hf Tl O O Tl O Ba O O Ba Tl Ba Tl O Ba", "tags": "11011110011110101111101110110111100101000000001100000110011111001001000012212211222112212211122211111112211121121222122111212212221122222111122111111111111111", "positions_angstrom": [[1.522, 2.644, 9.537], [1.469, 7.738, 9.048], [0.545, 3.571, 8.648], [0.164, 2.179, 11.874], [1.406, 7.12, 13.502], [8.245, 3.382, 11.852], [4.753, 1.887, 11.584], [4.433, 6.752, 5.061], [5.133, 9.379, 5.557], [9.655, 9.531, 10.434], [4.851, 5.497, 9.294], [9.922, 5.969, 10.11], [0.505, 9.42, 12.706], [8.955, 9.348, 6.698], [6.949, 1.069, 13.63], [5.259, 4.156, 5.117], [0.275, 5.974, 13.149], [0.633, 9.584, 11.117], [9.494, 5.891, 14.116], [5.221, 1.306, 10.159], [8.443, 6.397, 9.613], [8.358, 6.497, 7.951], [1.697, 8.73, 13.642], [5.403, 3.375, 11.814], [3.085, 2.14, 11.686], [4.256, 7.725, 7.498], [2.604, 6.612, 9.184], [2.475, 1.19, 15.934], [6.817, 6.023, 7.875], [5.486, 1.052, 12.816], [1.155, 4.636, 13.095], [6.901, 10.426, 14.784], [5.612, 10.42, 9.317], [9.848, 2.943, 7.674], [9.446, 10.3, 7.912], [3.162, 9.147, 13.188], [4.066, 5.213, 5.495], [1.587, 1.912, 10.991], [5.896, 3.523, 7.527], [5.955, 1.586, 5.602], [10.474, 4.151, 5.384], [6.244, 3.152, 5.981], [1.408, 8.662, 7.735], [2.59, 8.597, 5.494], [10.284, 9.016, 5.772], [8.441, 7.936, 7.271], [6.826, 4.166, 11.452], [8.98, 1.495, 10.004], [6.064, 0.06, 6.215], [7.864, 3.404, 5.795], [1.165, 8.214, 6.202], [2.559, 4.74, 5.047], [1.379, 4.453, 7.551], [7.242, 10.116, 9.489], [1.475, 0.361, 10.651], [1.242, 4.994, 5.999], [0.971, 6.608, 6.03], [1.551, 8.415, 10.491], [9.026, 1.992, 11.542], [8.8, 10.486, 9.406], [4.739, 9.248, 9.873], [6.942, 4.121, 9.835], [9.262, 3.897, 6.459], [3.867, 6.323, 8.288], [0.142, 6.861, 8.967], [5.434, 0.229, 7.715], [4.122, 8.143, 5.9], [10.176, 6.394, 11.627], [6.134, 4.733, 8.589], [9.126, 5.378, 7.101], [7.634, 10.082, 6.058], [3.843, 5.244, 7.094], [3.755, 5.892, 17.047], [5.525, 7.66, 22.136], [5.524, 10.383, 21.942], [2.423, 2.824, 17.056], [9.025, 7.66, 22.134], [7.277, 5.174, 23.897], [0.814, 10.432, 16.521], [8.495, 2.956, 16.832], [9.027, 10.383, 21.943], [0.274, 2.733, 23.947], [9.025, 3.881, 23.524], [9.146, 5.438, 19.791], [7.809, 1.178, 16.422], [3.774, 5.174, 23.897], [9.023, 2.409, 22.134], [1.762, 0.159, 19.732], [3.774, 7.982, 23.949], [7.274, 2.732, 23.953], [8.817, 10.23, 19.888], [0.109, 9.191, 19.924], [9.713, 0.766, 15.681], [9.026, 9.13, 23.526], [0.275, 7.982, 23.949], [0.276, 10.424, 23.9], [1.508, 9.17, 15.174], [0.536, 7.822, 18.501], [4.04, 6.989, 15.546], [7.225, 1.118, 20.341], [8.964, 0.787, 18.203], [10.088, 8.886, 17.133], [1.932, 9.428, 18.134], [0.274, 5.174, 23.897], [2.025, 3.88, 23.524], [5.583, 7.306, 19.64], [8.393, 3.714, 19.296], [5.456, 6.072, 18.098], [7.275, 10.423, 23.9], [9.42, 6.568, 18.194], [2.074, 6.427, 18.116], [9.026, 5.134, 21.94], [3.746, 0.899, 20.11], [2.026, 10.383, 21.942], [5.525, 5.134, 21.941], [5.525, 2.409, 22.137], [6.121, 0.832, 17.694], [5.525, 3.88, 23.524], [7.274, 6.545, 22.424], [0.634, 3.493, 16.838], [3.222, 3.93, 18.69], [4.697, 8.881, 18.892], [2.025, 2.408, 22.134], [7.262, 2.354, 14.582], [3.775, 2.733, 23.95], [3.774, 1.294, 22.425], [9.892, 2.678, 18.35], [7.275, 7.982, 23.951], [2.024, 5.134, 21.941], [2.025, 9.13, 23.525], [0.406, 4.103, 19.507], [3.842, 6.403, 20.323], [0.274, 6.544, 22.423], [5.526, 9.13, 23.526], [0.273, 1.294, 22.424], [2.024, 7.66, 22.133], [3.775, 10.424, 23.901], [7.161, 9.052, 19.66], [1.263, 1.433, 18.201], [2.073, 5.182, 19.798], [0.443, 6.513, 20.306], [7.274, 1.294, 22.426], [3.774, 6.545, 22.423], [5.617, 0.05, 19.476], [8.224, 7.709, 16.348], [0.086, 1.214, 20.345], [7.292, 6.292, 20.295], [4.378, 7.831, 11.52], [3.485, 4.218, 15.989], [5.884, 3.665, 19.606], [6.723, 5.495, 12.31], [8.228, 0.951, 12.54], [3.599, 5.15, 13.509], [7.095, 4.988, 14.833], [4.309, 9.639, 15.523], [7.844, 7.71, 12.397], [10.309, 4.441, 9.812], [10.063, 3.151, 14.538]]}, "structure_after_r2SCAN": {"cell_angstrom": [10.5, 10.5, 29.0], "elements": "O Si Si O O O Si O O O O Si O Si Si O Si Si O O O Si Si O O O O O O O O O Si O O O Si Si O O O Si O O O O Si O Si O Si O O O O Si O O Si Si O O Si Si O O Si O Si O O O Hf O O Hf O O Hf O O O Hf Hf Hf O O Hf O O Hf O O Hf O O O Hf O O O O O O Hf Hf O O O O O O O O O O O Hf Hf O O O O O O Hf Hf O O Hf O O Hf Hf Hf O O O O Hf O Hf Hf Hf Tl O O Tl O Ba O O Ba Tl Ba Tl O Ba", "tags": "11011110011110101111101110110111100101000000001100000110011111001001000012212211222112212211122211111112211121121222122111212212221122222111122111111111111111", "positions_angstrom": [[1.556, 2.672, 9.521], [1.478, 7.732, 9.04], [0.545, 3.571, 8.648], [0.186, 2.173, 11.834], [1.64, 7.202, 13.295], [8.283, 3.368, 11.824], [4.762, 1.856, 11.547], [4.433, 6.752, 5.061], [5.133, 9.379, 5.557], [9.647, 9.54, 10.432], [4.849, 5.494, 9.29], [9.942, 5.976, 10.089], [0.578, 9.484, 12.663], [8.955, 9.348, 6.698], [6.97, 1.008, 13.516], [5.259, 4.156, 5.117], [0.454, 6.084, 13.072], [0.639, 9.602, 11.068], [9.741, 6.1, 14.119], [5.244, 1.336, 10.108], [8.461, 6.408, 9.608], [8.358, 6.497, 7.951], [1.834, 8.82, 13.523], [5.428, 3.327, 11.818], [3.104, 2.105, 11.65], [4.256, 7.725, 7.498], [2.612, 6.609, 9.191], [2.531, 1.25, 15.782], [6.817, 6.023, 7.875], [5.502, 0.965, 12.733], [1.262, 4.703, 13.016], [6.982, 10.387, 14.688], [5.621, 10.437, 9.303], [9.848, 2.943, 7.674], [9.446, 10.3, 7.912], [3.27, 9.327, 13.077], [4.066, 5.213, 5.495], [1.608, 1.903, 10.952], [5.896, 3.523, 7.527], [5.955, 1.586, 5.602], [10.474, 4.151, 5.384], [6.244, 3.152, 5.981], [1.408, 8.662, 7.735], [2.59, 8.597, 5.494], [10.284, 9.016, 5.772], [8.441, 7.936, 7.271], [6.847, 4.142, 11.485], [9.001, 1.509, 9.947], [6.064, 0.06, 6.215], [7.864, 3.404, 5.795], [1.165, 8.214, 6.202], [2.559, 4.74, 5.047], [1.379, 4.453, 7.551], [7.24, 10.121, 9.484], [1.463, 0.372, 10.553], [1.242, 4.994, 5.999], [0.971, 6.608, 6.03], [1.547, 8.419, 10.472], [9.055, 1.982, 11.488], [8.798, 10.484, 9.399], [4.713, 9.291, 9.854], [6.934, 4.148, 9.858], [9.262, 3.897, 6.459], [3.867, 6.323, 8.288], [0.159, 6.847, 8.931], [5.434, 0.229, 7.715], [4.122, 8.143, 5.9], [10.235, 6.42, 11.589], [6.134, 4.733, 8.589], [9.126, 5.378, 7.101], [7.634, 10.082, 6.058], [3.843, 5.244, 7.094], [3.752, 5.951, 16.875], [5.524, 7.746, 21.934], [5.523, 10.469, 21.74], [2.434, 2.891, 16.869], [9.023, 7.745, 21.932], [7.275, 5.259, 23.695], [0.848, 10.503, 16.332], [8.46, 3.017, 16.632], [9.026, 10.469, 21.741], [0.273, 2.819, 23.745], [9.023, 3.966, 23.322], [9.146, 5.518, 19.588], [7.86, 1.175, 16.254], [3.772, 5.26, 23.695], [9.022, 2.495, 21.932], [1.752, 0.236, 19.54], [3.773, 8.068, 23.747], [7.273, 2.818, 23.75], [8.809, 10.309, 19.701], [0.09, 9.272, 19.712], [9.777, 0.876, 15.497], [9.025, 9.216, 23.324], [0.274, 8.068, 23.747], [0.274, 10.51, 23.698], [1.622, 9.194, 15.07], [0.531, 7.898, 18.29], [4.073, 7.047, 15.393], [7.225, 1.204, 20.133], [8.993, 0.855, 18.01], [10.104, 8.947, 16.897], [1.952, 9.495, 17.969], [0.272, 5.26, 23.695], [2.024, 3.966, 23.322], [5.591, 7.375, 19.438], [8.386, 3.807, 19.069], [5.46, 6.11, 17.919], [7.273, 10.508, 23.698], [9.454, 6.603, 17.97], [2.066, 6.502, 17.915], [9.025, 5.219, 21.738], [3.754, 0.958, 19.911], [2.024, 10.468, 21.74], [5.524, 5.22, 21.739], [5.524, 2.495, 21.935], [6.139, 0.876, 17.508], [5.524, 3.966, 23.322], [7.273, 6.631, 22.222], [0.645, 3.572, 16.657], [3.209, 4.004, 18.514], [4.747, 8.943, 18.606], [2.024, 2.494, 21.932], [7.225, 2.32, 14.446], [3.774, 2.819, 23.748], [3.773, 1.379, 22.223], [9.905, 2.762, 18.162], [7.274, 8.068, 23.749], [2.023, 5.22, 21.739], [2.024, 9.216, 23.323], [0.395, 4.179, 19.337], [3.834, 6.5, 20.121], [0.273, 6.63, 22.221], [5.524, 9.216, 23.324], [0.272, 1.38, 22.222], [2.023, 7.746, 21.931], [3.773, 10.51, 23.698], [7.157, 9.124, 19.522], [1.269, 1.508, 18.008], [2.061, 5.269, 19.602], [0.442, 6.605, 20.105], [7.273, 1.38, 22.224], [3.773, 6.631, 22.221], [5.619, 0.106, 19.289], [8.456, 7.547, 15.902], [0.075, 1.304, 20.142], [7.299, 6.375, 20.089], [4.582, 7.979, 11.582], [3.556, 4.261, 15.821], [5.875, 3.729, 19.43], [6.736, 5.404, 12.434], [8.246, 0.917, 12.445], [3.73, 5.202, 13.317], [6.786, 4.626, 15.281], [4.371, 9.697, 15.508], [7.893, 7.562, 12.577], [10.306, 4.438, 9.808], [10.01, 3.325, 14.374]]}, "run_times": ["melt and quench of 2 cells with the learned potential PET-MAD, 64 runs (158 atoms): 1,939 to 5,186 s each on 4 vCPUs (AMD EPYC, Intel Xeon).", "r²SCAN relaxation, 123 runs (158 atoms): 122 to 1,612 s each on 16 vCPUs (AMD EPYC, Intel Xeon).", "HSE06 single point, 4 runs (158 atoms): 371 to 1,193 s each on 16 vCPUs (AMD EPYC, Intel Xeon)."]}